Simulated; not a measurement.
{"formula": "C18H9BF10N2", "space_group": "P-1", "property": "orbital make-up of the electronic states", "method": {"name": "r²SCAN+rVV10, with Löwdin's projections of the states", "program": "our DFT code", "known_error": "In our tests on 61 crystals, our DFT code and VASP agreed within 0.05 eV on a centre and 1 point on a share nine times in ten, but another choice of orbitals often changes a share by 10 to 60% of itself, and typically moves a centre by 0.1 eV, or by 0.3 for an early metal's d and 0.7 for a metal's p."}, "notes": ["Our DFT code projects the states on free atoms' orbitals, made orthogonal by Löwdin's method, and our own script averages over energy, so counts and shares are approximate.", "A shell's centre is the mean energy of the middle 80% of its filled states, over all its element's atoms, and its marks are the means around their 10% and 90% points. Its count includes its share of the bonds, so a formally empty shell has one too.", "Energies are from the valence-band top, and states are counted down to −12 eV. A shell may have gaps between its marks, so its centre is a mean and needn't be a level. Weight in a distant band can pull a mark far out, and the centre too.", "The shares of the highest filled and the lowest empty state are means over any states that are degenerate with them. Those within 0.3 eV can differ, since a flatter band nearby can outweigh that state.", "The rest of the states lies in shells that aren't named, such as most elements' outer s, or in no orbital, as between the atoms.", "The remaining notes are on the crystal's structure and ground state.", "In a crystal of molecules, the gap in r²SCAN+rVV10 was typically 35 to 45% narrower than by G₀W₀ in our tests."], "caution": "Some of these results are doubtful; see the notes after them.", "structure": {"cell": {"a": 8.215, "b": 10.046, "c": 10.324, "alpha": 99.33, "beta": 91.87, "gamma": 108.49}, "sites": [["C", "2i", 0.0092, 0.049, 0.2825], ["C", "2i", 0.0372, 0.6707, 0.1684], ["C", "2i", 0.0534, 0.1738, 0.3717], ["C", "2i", 0.0925, 0.0392, 0.1659], ["C", "2i", 0.101, 0.6617, 0.0456], ["C", "2i", 0.1215, 0.6397, 0.2718], ["C", "2i", 0.1835, 0.2962, 0.3467], ["C", "2i", 0.221, 0.1563, 0.143], ["C", "2i", 0.2464, 0.6212, 0.0291], ["C", "2i", 0.2682, 0.6003, 0.2614], ["C", "2i", 0.3204, 0.1594, 0.0251], ["C", "2i", 0.3267, 0.593, 0.137], ["C", "2i", 0.3283, 0.7153, 0.6186], ["C", "2i", 0.3784, 0.8396, 0.7126], ["C", "2i", 0.3912, 0.0599, 0.4143], ["C", "2i", 0.4134, 0.6962, 0.5065], ["C", "2i", 0.4456, 0.1865, 0.5053], ["C", "2i", 0.4801, 0.0469, 0.3037], ["H", "2i", -0.0098, 0.1826, 0.4613], ["H", "2i", 0.0575, 0.9415, 0.094], ["H", "2i", 0.0915, 0.0437, 0.6979], ["H", "2i", 0.1663, 0.4277, 0.5045], ["H", "2i", 0.2613, 0.063, 0.9522], ["H", "2i", 0.3268, 0.2524, 0.9809], ["H", "2i", 0.3618, 0.3654, 0.2186], ["H", "2i", 0.4528, 0.1654, 0.0515], ["H", "2i", 0.4882, 0.5348, 0.3535], ["B", "2i", 0.3587, 0.5595, 0.3871], ["N", "2i", 0.2315, 0.4232, 0.4237], ["N", "2i", 0.2626, 0.2797, 0.2334], ["F", "2i", 0.0193, 0.6883, 0.944], ["F", "2i", 0.0546, 0.65, 0.3891], ["F", "2i", 0.1048, 0.2923, 0.8159], ["F", "2i", 0.1862, 0.6117, 0.6403], ["F", "2i", 0.2562, 0.9501, 0.4327], ["F", "2i", 0.3035, 0.6052, 0.9096], ["F", "2i", 0.2917, 0.8521, 0.819], ["F", "2i", 0.3552, 0.1913, 0.6114], ["F", "2i", 0.4305, 0.9271, 0.2137], ["F", "2i", 0.4663, 0.5526, 0.1155]], "relaxed_in": "r²SCAN+rVV10", "starting_structure": "a measured one from the Crystallography Open Database"}, "values": {"filled_shells": {"C 2p": {"electrons_per_atom": 2.5, "centre_eV": -5.69, "lower_mark_eV": -10.3, "upper_mark_eV": -1.0}, "H 1s": {"electrons_per_atom": 0.6, "centre_eV": -5.79, "lower_mark_eV": -10.0, "upper_mark_eV": -2.5}, "B 2p": {"electrons_per_atom": 2.1, "centre_eV": -3.6, "lower_mark_eV": -7.7, "upper_mark_eV": -2.0}, "N 2p": {"electrons_per_atom": 3.8, "centre_eV": -6.11, "lower_mark_eV": -10.8, "upper_mark_eV": -1.2}, "F 2p": {"electrons_per_atom": 5.2, "centre_eV": -6.61, "lower_mark_eV": -9.8, "upper_mark_eV": -3.8}}, "shares_within_0.3_eV_of_the_valence_band_top_percent": {"C 2p": 51, "N 2p": 37, "H 1s": 6, "B 2p": 2, "F 2p": 2, "the rest": 3}, "shares_within_0.3_eV_of_the_conduction_band_bottom_percent": {"C 2p": 74, "N 2p": 17, "H 1s": 4, "the rest": 5}, "shares_of_the_highest_filled_state_percent": {"C 2p": 49, "N 2p": 36, "H 1s": 7, "B 2p": 3, "F 2p": 2, "the rest": 3}, "shares_of_the_lowest_empty_state_percent": {"C 2p": 74, "N 2p": 17, "H 1s": 4, "the rest": 5}}, "ground_state": {"method": "r²SCAN+rVV10", "program": "our DFT code", "energy_above_hull_meV_per_atom": 439, "magnetic_order": "none"}, "notes_on_the_results": {"notes": ["What a shell has below the lowest energy that is counted, as in the 2s bands of N, O and F, is left out, so its count can be short. That limit may run through a band here, so the marks and centres of C 2p, H 1s and N 2p may depend on it.", "The remaining notes are on the crystal's structure and ground state.", "Its volume ends 6% smaller than in the measured structure from which it began. The calculation leaves out thermal and zero-point expansion."]}, "run_times": {"this_property": ["Our DFT code, r²SCAN+rVV10 single point with density of states (80 atoms, 36 k-points, 252-point k-mesh for the density of states): 8.3 min on 16 vCPUs (Intel Xeon)."]}}